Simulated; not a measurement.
{"formula": "YbSn3", "space_group": "Pm-3m", "property": "electric field gradients and quadrupole couplings", "method": {"name": "r²SCAN", "program": "dft", "known_error": "In our tests on 74 crystals, 83 quadrupole couplings of various elements lay typically 10% from the measured ones, and within 25% four times in five, though small ones can be far off."}, "notes": ["The gradients are for atoms at rest. Vzz is the tensor's principal value of largest size.", "Spin–orbit coupling is left out, which can move the gradients at and beside Yb and Sn. In our tests it moved some heavy elements' by next to nothing, and Bi's in Bi₂Se₃ by over half.", "The remaining notes are on the crystal's structure and ground state.", "r²SCAN binds trivalent Yb too weakly, by about 0.6 eV for each Yb atom beyond its usual error, and divalent YbCl₂ by 0.4, in our tests against measurement. It also puts Yb's filled 4f levels too high, which narrows the gap of a compound of divalent Yb or closes it."], "caution": "The crystal's structure or ground state is in some doubt; see the notes after the results.", "values": {"sites": {"Yb": {"Vzz_1e21_V_per_m2": 0.0}, "Sn": {"Vzz_1e21_V_per_m2": 14.3, "asymmetry": 0.0, "Vzz_axis": "along ⟨100⟩"}}}, "structure": {"cell": {"a": 4.683}, "sites": [["Yb", "1a", 0, 0, 0], ["Sn", "3c", 0, 0.5, 0.5]], "relaxed_in": "r²SCAN", "starting_structure": "a measured one from the Crystallography Open Database"}, "ground_state": {"method": "r²SCAN", "program": "dft", "energy_above_hull_meV_per_atom": 0, "magnetic_order": "none"}, "notes_on_the_results": {"notes": ["Among the atoms of Sn, Vzz lies along 3 different directions.", "By Löwdin's projections, Sn's p orbital along the axis of Vzz holds 0.70 electrons, and the two across it 0.88 each on average. These counts move charge from anions to cations, so they compare only between sites with like neighbours, and to about 0.03 electron. In our tests an imbalance of under 0.2 electron followed the gradient poorly.", "The remaining notes are on the crystal's structure and ground state.", "Learned potentials relaxed some other structures of this formula and put them higher, and DFT didn't calculate them, so one may still be lower.", "Spin–orbit coupling takes the ground state's density of states at the Fermi level from 0.30 to 0.38 per eV per atom."]}, "run_times": {"this_property": ["r²SCAN single point with electric field gradients, 2 runs (4 atoms): 18 s (4,000 k-points) and 36 s (9,826 k-points) on 4 vCPUs (AMD EPYC).", "r²SCAN single point (4 atoms, 2,048 k-points): 12 s on 4 vCPUs (AMD EPYC).", "Together these used 4.4 vCPU-minutes."]}}